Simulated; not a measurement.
{"formula": "PbLaCoSbO6", "space_group": "Pc", "property": "relaxed structure and formation energy", "method": {"name": "r²SCAN+U (U = 2.3 eV on Co)", "program": "dft", "known_error": "On oxides and halides with a U in our tests, it missed measured formation enthalpies by 0.03 eV per atom and volumes by 1% on average. Its competing phases and elements may have used any of our builds. Put on one zero, their energies agreed within 0.13 meV per atom in nine of ten, but about one magnetic run in fifty ended in another state."}, "notes": ["A learned potential took the relaxation's first steps, and DFT finished it. No distortion of lower symmetry was looked for, except any that an order of spins or orbitals brings, so the crystal may be unstable against one.", "The values with spin–orbit coupling rest on a further run, with no atom moved and the spins started along c. All the others leave it out. In our tests on four compounds of Pb, formation energies lay 0.12 eV per atom below measured enthalpies on average without the coupling, and 0.03 below with it.", "The hull is built from a list of measured and predicted phases of these elements, in the same method. Most of those were relaxed by a learned potential and then loosely by DFT, which in a few left the potential's cell as it was.", "The energies of the metals with a U, and of O₂, F₂ and Cl₂, each have a shift that is fitted to measured formation enthalpies.", "A label such as O1 counts that element's sites, in the structure's order.", "Our list of phases has no other structure of this formula, so none was compared.", "The relaxed crystal is itself among the listed phases, one from the Materials Project.", "Its gap is called direct or indirect in the zone of the magnetic cell, which is twice as large as the crystal's primitive cell and folds its bands.", "In our tests on oxides, the gap in r²SCAN with a U missed measured ones by 0.5 eV on average, and was about as often too wide as too narrow.", "r²SCAN+U can choose the wrong magnetic order, or give one to a crystal that really has none."], "caution": "Some of these results are doubtful; see the notes after them.", "values": {"formation_energy_eV_per_atom": -2.113, "energy_above_hull_meV_per_atom": 13, "band_gap_eV": 3.16, "gap_is_direct": false, "least_direct_gap_eV": 3.18, "density_g_per_cm3": 7.96, "volume_Å3_per_atom": 12.99, "magnetic_order": "antiferromagnetic", "kind_of_order_is_decided_in_this_method": true, "net_moment_μB_per_formula_unit": 0.0, "formation_energy_with_spin_orbit_eV_per_atom": -2.075, "band_gap_with_spin_orbit_eV": 3.14, "dimensions_of_bonding": 3, "is_polar": true, "nearest_neighbours_Å": {"Sb–O": 1.98, "Co–O": 2.1, "La–O": 2.43, "Pb–O": 2.5}, "neighbours": {"Pb": "8 O at 2.50 to 2.91 Å [1 more O at 3.06 Å]", "La": "8 O at 2.43 to 2.87 Å [2 more O at 3.24 to 3.29 Å]", "Co": "6 O at 2.10 to 2.14 Å [CoO₆ octahedron, angles 85 to 94°]", "Sb": "6 O (1 at 1.98, 4 at 1.99 and 1 at 2.00 Å) [SbO₆ octahedron, angles 86 to 94°]", "O1 and O3": "1 Sb at 1.99 to 2.00 Å, 1 Co at 2.14 Å (Sb–O–Co 159 to 161°), 1 Pb at 2.50 to 2.56 Å and 2 La at 2.63 to 2.87 Å", "O2 and O4": "1 Sb at 1.98 to 1.99 Å, 1 Co at 2.10 to 2.12 Å (Sb–O–Co 153 to 154°), 1 La at 2.46 to 2.47 Å and 2 Pb at 2.74 to 2.91 Å", "O5 and O6": "1 Sb at 1.99 Å, 1 Co at 2.11 Å (Sb–O–Co 152 to 157°), 1 Pb at 2.51 to 2.74 Å and 1 La at 2.43 to 2.54 Å"}, "shortest_distances_of_other_pairs_Å": {"La–Co": 3.33, "La–Sb": 3.33, "Pb–Sb": 3.36, "Pb–Co": 3.38, "Pb–La": 3.89, "Co–Sb": 3.99}, "lowest_mixture_of_other_formulas": [{"formula": "Pb5CoSb2O11", "space_group": "Cmcm", "share_of_atoms": 0.38, "formation_energy_eV_per_atom": -1.486, "structure_is_by_analogy": true}, {"formula": "La3SbO7", "space_group": "Cmcm", "share_of_atoms": 0.346, "formation_energy_eV_per_atom": -3.252, "structure_is_from": "the Materials Project"}, {"formula": "Co7Sb2O12", "space_group": "C2/c", "share_of_atoms": 0.24, "formation_energy_eV_per_atom": -1.435, "structure_is_from": "the Materials Project"}, {"formula": "LaSbO4", "space_group": "P2_1/c", "share_of_atoms": 0.034, "formation_energy_eV_per_atom": -2.679, "structure_is_from": "the Materials Project"}], "energy_above_that_mixture_meV_per_atom": 13}, "structure": {"cell": {"a": 5.686, "b": 5.712, "c": 9.817, "beta": 125.41}, "sites": [["Pb", "2a", 0, 0.2308, 0], ["La", "2a", 0.4866, 0.29, 0.5015], ["Co", "2a", 0.2456, 0.2443, 0.7515], ["Sb", "2a", 0.7479, 0.2453, 0.2532], ["O", "2a", 0.0024, 0.4831, 0.7923], ["O", "2a", 0.0705, 0.0442, 0.2973], ["O", "2a", 0.4459, 0.4666, 0.2177], ["O", "2a", 0.5074, 0.0344, 0.7103], ["O", "2a", 0.5704, 0.2721, 0.0099], ["O", "2a", 0.9035, 0.2406, 0.4948]], "relaxed_in": "r²SCAN+U (U = 2.3 eV on Co)", "before_relaxation": {"source": "a calculated one from the Alexandria database", "space_group": "Pc", "cell": {"a": 5.722, "b": 5.794, "c": 9.881, "beta": 125.31}, "sites": [["Pb", "2a", 0, 0.2257, 0], ["La", "2a", 0.484, 0.2978, 0.5012], ["Co", "2a", 0.2447, 0.2431, 0.7511], ["Sb", "2a", 0.7478, 0.2443, 0.2533], ["O", "2a", 0.002, 0.4813, 0.794], ["O", "2a", 0.0787, 0.0496, 0.2992], ["O", "2a", 0.4403, 0.4633, 0.2163], ["O", "2a", 0.5108, 0.04, 0.708], ["O", "2a", 0.5721, 0.2763, 0.0087], ["O", "2a", 0.8986, 0.2379, 0.4958]]}}, "notes_on_the_results": {"notes": ["Through its 8 O, Pb shares faces with 1 Co and 1 Sb, edges with 4 La, 2 Co and 2 Sb, and corners with 4 Pb, 2 La, 1 Co and 1 Sb. Through its 8 O, La shares faces with 1 Co and 1 Sb, edges with 4 Pb, 2 Co and 2 Sb, and corners with 2 Pb, 4 La, 1 Co and 1 Sb. Through its 6 O, Co shares faces with 1 Pb and 1 La, edges with 2 Pb and 2 La, and corners with 1 Pb, 1 La and 6 Sb. Through its 6 O, Sb shares faces with 1 Pb and 1 La, edges with 2 Pb and 2 La, and corners with 1 Pb, 1 La and 6 Co.", "The formation energy is relative to fcc Pb, double hcp La, Co's fitted energy, rhombohedral Sb and O₂'s fitted energy.", "Occupations of the d shells' natural orbitals, out of 1 for each spin, with U = 2.3 eV on Co: Co, majority 1.00 × 3, 0.99 × 2 and minority 0.99 × 2, 0.11 × 2, 0.04.", "The electrons with a U may settle in several states, and this is the lowest that a search found in this cell."]}, "run_times": {"relaxation_and_ground_state": ["The learned potential PET-OMat, first guess at the structure, which DFT may not use (20 atoms): 8 s on 4 vCPUs (AMD EPYC).", "r²SCAN+U single point, 9 runs (20 atoms): from 26 s (24 k-points, light settings) to 99 s (36 k-points, spin-polarised) on 4 vCPUs (Intel Xeon), summing to 7.7 min.", "r²SCAN+U single point, 16 runs (spin-polarised): from 12 s (40 atoms, 12 k-points, light settings) to 2.5 min (40 atoms, 96 k-points) on 16 vCPUs (Intel Xeon), summing to 9.7 min.", "r²SCAN+U search for the lowest filling of the orbitals, 2 runs (spin-polarised, light settings): 95 s (40 atoms, 9 k-points) and 7.4 min (20 atoms, 12 k-points) on 4 vCPUs (Intel Xeon).", "r²SCAN+U relaxation (20 atoms, 36 k-points, spin-polarised, 6 steps): 51 s on 16 vCPUs (Intel Xeon).", "r²SCAN+U single point with band energies, 4 runs (40 atoms, spin-polarised): from 29 s (18 k-points, bands at 12 k-points) to 5.6 min (96 k-points, bands at 67 k-points) on 16 vCPUs (Intel Xeon), summing to 9.4 min.", "r²SCAN+U+SOC single point with band energies (40 atoms, 18 k-points, bands at 12 k-points): 2.3 min on 16 vCPUs (Intel Xeon).", "Together these used 7.1 vCPU-hours."]}}